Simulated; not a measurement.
{"formula": "Nd2BiN", "space_group": "P4/nmm", "property": "optical response and colour of a metal", "method": {"name": "r²SCAN+rVV10", "program": "our DFT code", "known_error": "In our tests on 21 metals, its reflectance near 633 nm missed the measured one by 4 percentage points in the median, but by 19 to 28 in copper, TiN and AuAl₂, and in an earlier test by 38 in VN."}, "notes": ["The spectrum is that of independent particles, without local fields or spin–orbit coupling. The free electrons' damping isn't calculated, but taken as 0.1 eV. The transitions between bands are smeared by 0.1 eV, and their lifetimes, which would smooth peaks and dips, are left out.", "A reflectance is a flat surface's at normal incidence, and the colour is that of its mirror reflection in daylight. They and ε are means over polarisations. The film is free-standing and has that mean ε, and the sunlight is AM1.5G. The sphere is far smaller than the wavelength, and a value for a range is a mean over photon energy.", "The 4f electrons of Nd are held in the core, so every transition from or to them is missing.", "The remaining notes are on the crystal's structure and ground state.", "Nd is calculated as trivalent, with its 4f electrons held in the core, so their moment and levels are left out. Its PAW file is pslibrary's, regenerated with an added f projector that was set by agreement with VASP.", "The ground state's values with spin–orbit coupling are our DFT code's without it, plus the changes that VASP finds in r²SCAN, since our DFT code can't add it with our PAW files that hold 4f electrons in the core."], "caution": "Some of these results are doubtful; see the notes after them.", "structure": {"origin_choice": 2, "cell": {"a": 4.705, "c": 9.347}, "sites": [["Nd", "2a", 0.75, 0.25, 0], ["Nd", "2c", 0.25, 0.25, 0.3262], ["Bi", "2c", 0.25, 0.25, 0.6942], ["N", "2c", 0.25, 0.25, 0.0826]], "relaxed_in": "r²SCAN+rVV10", "starting_structure": "a calculated one from the Materials Project"}, "values": {"unscreened_plasma_energy_of_free_electrons_eV": null, "polarisation_of_plasmon_and_onset": "none, as they are those of the mean ε", "lowest_plasmon_eV": null, "interband_onset_eV": null, "reflectance_percent": {"450 nm": 39, "550 nm": 39, "633 nm": 37, "650 nm": 36}, "permittivity_at_633_nm": {"ε1": 12, "ε2": 8.8}, "interband_ε2": {"0.5 eV": 11, "0.75 eV": 9.3, "1 eV": 9.7, "1.25 eV": 9.2, "1.5 eV": 8.6, "2 eV": 9.0, "3 eV": 12, "5 eV": 9.9}, "colour_CIELAB": {"L*": 68, "a*": -1, "b*": -1, "C*": 2}, "sunlight_absorbed_by_an_opaque_piece_percent": 62, "daylight_through_a_10_nm_film_percent": 36, "width_of_hyperbolic_range_eV": 0.0, "absorption_of_a_small_sphere_in_water_um2_per_um3": {"400 to 700 nm": 10, "700 to 1350 nm": 4.3}, "mean_interband_ε2_from_800_to_2500_nm": 9.5}, "ground_state": {"method": "r²SCAN+rVV10", "program": "our DFT code", "energy_above_hull_meV_per_atom": 10, "magnetic_order_without_4f_moments": "none"}, "notes_on_the_results": {"notes": ["In this method it is a semimetal, whose few free carriers depend on how the Fermi level is smeared. Their plasma energy comes out about 1.4 eV (1.3 across c and 1.4 along c), which is too rough to count as a value, and the plasmon gets none either.", "Up to 8 eV, the mean ε₂ of the transitions between bands has a local peak of 12 at 2.6 eV. It is already over 1 at 0.3 eV, the lowest energy that is looked at, so no onset is given.", "At 633 nm, depending on the polarisation, it reflects 36% across c and 38% along c, a contrast of 2 points.", "The absorption of a small sphere of it in water has no strong, clear peak between 0.5 and 5 eV, but rises to 46 μm² per μm³ by 5 eV. The sphere's plasmon needs ε₁ near −3.5 and a small ε₂.", "From 4.37 eV to 4.86 eV, ε₁ is negative for one polarisation and positive for another, and that is the widest of several such stretches. But to count as hyperbolic it has to be larger in size than ε₂ in both, and no such range is 0.05 eV wide. Within that stretch it comes nearest at 4.68 eV, where ε is −1.5 + 9.1i across c and 3.0 + 9.9i along c.", "The remaining notes are on the crystal's structure and ground state.", "The ground state's bands, in r²SCAN+rVV10, touch or overlap only slightly, and that functional can close a real gap."]}, "run_times": {"this_property": ["Our DFT code, r²SCAN+rVV10 single point with independent-particle optics (8 atoms, 294 k-points, 78 empty bands): 14 min on 4 vCPUs (AMD EPYC)."]}}